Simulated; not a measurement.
{"what": "The least recoil energy that knocks CuO off a surface, as in sputtering and in the ion step of plasma atomic layer etching", "surface": "bare Cu(111), then modified (added O: 12 in the cell, or 18.2 per nm²)", "kick": "It's given to the group CuO, led by its Cu, with ligands that it shared with its neighbours, along the outward normal. All its atoms get the same velocity, whereas a real collision usually hits one. Of a recoil of the Cu alone, only 80% would be the motion of the group as a whole, so its threshold could be quite different.", "series": "Other records change the material, its ending, the modifier, its coverage, the kicked atoms or the angle.", "method": "Born–Oppenheimer molecular dynamics in plane-wave PAW DFT, with r²SCAN in VASP, a cutoff of 400 eV and no dipole correction. It has a shifted 2×2 mesh, Gaussian smearing of 0.2 eV, whose free energy it follows, and the PAW files Cu and O.", "search": "The kicked atoms are given one common velocity, and the rest start still, at 0 K. Velocity Verlet moves them on VASP's forces, with no thermostat and a time step that keeps each move under about 0.1 Å. As bonds stretch, the electrons are solved again from spin-polarised starts, and a lower state is taken. A trial near the threshold then goes back to about where that state became the lower. The energy that it still gains is added to the outward motion of the kicked atoms and their ligands. A trial ends once the leading atom has turned back, or has come clear, with whatever it carries, by 2.5 Å more than the covalent radii's sum and at least 4 Å, or by 0.8 Å less once it's over the whole slab and pulled by under 0.2 eV/Å. One that does neither in 1.6 ps or 700 steps, or that nears the slab's next image, counts as not leaving. One that is clear counts as leaving if it has energy to spare. That is its kinetic energy along the normal, less the binding that remains and the numerical drift of the total energy, of which a hot molecule, or one with atoms that weren't kicked, is charged only its rise's share. The binding comes from the slab and the fragment calculated apart, each neutral and as it stands. Kicks are tried until one that takes it off and one that doesn't lie within 6%. That assumes that a stronger kick never does less, which can fail where the atom runs into others or can take them with it.", "limits": "This is one site and one direction, and counts only the first flight. What leaves is taken to be neutral, and the electrons stay in their lowest state that was found. Their total spin is free to change, which a real flight may be too quick for, and would then cost more. There are no vibrations, which would spread the threshold, and no spin–orbit coupling, which would lower it for a heavy open-shell atom. It isn't the ion energy at which sputtering begins, since an ion passes on only part of its energy, and that has to be turned outwards.", "check_against_measurements": "Three thresholds in r²SCAN were checked against electron-beam damage. A threshold's largest part is the energy to free an atom, which was checked by 24 elements' cohesive energies, without zero-point or spin–orbit terms. In r²SCAN those are a mean of 0.36 eV (6%) off, and the differences between elements 0.51 eV (25%), of which 94% have the right sign. The three thresholds meet the marks that were set beforehand, but those differences miss theirs, of 20%, so a comparison between elemental solids is rough. Cu's own cohesive energy is 3.86 eV, 10.7% over the measured one (Kittel, 2005). Its bonds to other elements weren't checked.", "slab": "Cu₆₀O₁₂, over 66 Å². The slab was cut from the bulk crystal, with 5 atomic layers. The lowest 2 are held at the bulk's places. The modified layer is the lowest, in r²SCAN+rVV10 in our DFT code, of those that learned potentials proposed after 18,353 trial structures. A plasma leaves a layer that is less ordered, and often thicker. Its lattice is r²SCAN+rVV10's, from our DFT code. Its free atoms were relaxed in r²SCAN in VASP, to a largest force of 0.04 eV/Å.", "threshold_in_r²SCAN": {"no_threshold": "The search was stopped unfinished, for want of computing time. A kick of 11.78 eV took the Cu off, as Cu. One of 10.54 eV didn't."}, "the_kicked_atoms": {"about": "In r²SCAN, before the kick. Bonds are judged by distance, up to 1.25 times the covalent radii's sum, but none is counted between a compound's cations, and only one for an H on a non-metal. Bader's charges scatter by about 0.1 e between like atoms.", "kicked_mass_Da": 79.5, "depth_of_the_Cu_under_the_highest_atom_Å": 0.89, "bonds_to_the_rest_Å": {"Cu–Cu": [2.6, 2.68, 2.71, 3.05, 3.07], "Cu–O": [1.85, 2.37], "O–Cu": [1.81, 1.83]}, "bonds_within_the_group_Å": {"Cu–O": [1.82]}, "Bader_charges_e": {"the_kicked_Cu": 0.72, "the_whole_group": -0.34, "mean_of_the_atoms_that_hold_it": {"Cu": 0.7, "O": -1.04}}, "the_slab's_moment_μB": 3.13}, "trials_in_r²SCAN": [{"kick_eV": 10.54, "outcome": "the Cu turned back", "after_fs": 229, "steps_calculated": 112, "highest_rise_of_the_group's_centre_Å": 4.4, "drift_of_the_total_energy_%_of_the_kick": -3.4}, {"kick_eV": 11.78, "outcome": "Cu leaves", "kicked_atoms_that_the_Cu_left_behind": ["O"], "after_fs": 120, "steps_calculated": 86, "highest_rise_of_the_group's_centre_Å": 4.24, "kinetic_energy_along_the_normal_eV": 3.63, "spare_eV": 3.48, "drift_of_the_total_energy_%_of_the_kick": -1.6}, {"kick_eV": 13.17, "outcome": "Cu leaves", "kicked_atoms_that_the_Cu_left_behind": ["O"], "after_fs": 111, "steps_calculated": 74, "highest_rise_of_the_group's_centre_Å": 4.38, "kinetic_energy_along_the_normal_eV": 5.48, "binding_that_remains_eV": 0.1, "spare_eV": 5.45, "drift_of_the_total_energy_%_of_the_kick": -0.6}], "tests_of_the_method": {"The frozen removal energy in r²SCAN on a shifted 4×4 mesh": {"eV": 7.31, "difference_eV": 0.0, "difference_%": 0.0}}, "structure": {"about": "In Å, with atoms counted from 0.", "cell": [[8.721, 0.0, 0.0], [-4.36, 7.553, 0.0], [0.0, 0.0, 26.0]], "symbols": ["Cu", "Cu", "Cu", "Cu", "Cu", "Cu", "Cu", "Cu", "Cu", "Cu", "Cu", "Cu", "Cu", "Cu", "Cu", "Cu", "Cu", "Cu", "Cu", "Cu", "Cu", "Cu", "Cu", "Cu", "Cu", "Cu", "Cu", "Cu", "Cu", "Cu", "Cu", "Cu", "Cu", "Cu", "Cu", "O", "O", "Cu", "Cu", "Cu", "Cu", "Cu", "Cu", "Cu", "Cu", "Cu", "Cu", "Cu", "Cu", "Cu", "Cu", "Cu", "Cu", "Cu", "Cu", "Cu", "Cu", "Cu", "Cu", "Cu", "Cu", "Cu", "O", "O", "O", "O", "O", "O", "O", "O", "O", "O"], "positions": [[-1.454, 2.518, 2.0], [-1.454, 5.035, 2.0], [-3.634, 6.294, 2.0], [0.727, 1.259, 2.0], [0.727, 3.776, 2.0], [2.907, 0.0, 2.0], [2.907, 2.518, 2.0], [2.907, 5.035, 2.0], [0.727, 6.294, 2.0], [5.087, 1.259, 2.0], [5.087, 3.776, 2.0], [7.267, 0.0, 2.0], [-0.727, 1.259, 4.056], [-0.727, 3.776, 4.056], [-2.907, 5.035, 4.056], [1.454, 0.0, 4.056], [1.454, 2.518, 4.056], [-0.727, 6.294, 4.056], [3.634, 1.259, 4.056], [3.634, 3.776, 4.056], [1.454, 5.035, 4.056], [5.814, 0.0, 4.056], [5.814, 2.518, 4.056], [3.634, 6.294, 4.056], [-2.162, 6.284, 6.15], [2.175, 1.232, 6.147], [-0.019, 5.002, 6.117], [4.348, -0.001, 6.109], [4.359, 2.516, 6.08], [2.168, 3.768, 6.108], [2.189, 6.284, 6.112], [-1.484, 4.955, 8.213], [2.849, 0.029, 8.38], [2.939, 5.021, 8.169], [5.159, 0.773, 13.164], [5.053, -0.808, 14.082], [2.434, 0.673, 10.472], [0.006, -0.018, 6.09], [-0.011, 2.512, 6.118], [-2.2, 3.771, 6.136], [6.542, 1.256, 6.105], [4.365, 5.016, 6.109], [-3.645, 6.275, 8.087], [0.717, 1.246, 8.136], [-1.481, 2.536, 8.156], [0.763, 3.771, 8.188], [0.81, 6.279, 8.079], [5.1, 1.245, 8.115], [2.887, 2.534, 8.115], [7.24, -0.016, 8.146], [4.814, 4.198, 9.605], [-4.007, 4.057, 12.22], [3.725, -1.652, 13.194], [1.414, 2.148, 10.361], [-0.732, 4.355, 11.153], [-2.166, 6.592, 11.289], [2.271, 4.574, 10.995], [0.826, 6.911, 10.543], [6.435, -1.588, 13.187], [3.866, 1.611, 11.197], [3.701, 6.876, 10.774], [6.694, 1.867, 10.77], [3.494, 5.441, 12.124], [3.841, -1.337, 9.455], [4.307, 2.428, 9.373], [3.732, 8.504, 9.654], [0.789, 3.842, 10.18], [5.338, 2.325, 12.147], [6.789, 3.545, 9.794], [5.179, 6.0, 9.971], [2.348, -2.501, 12.342], [6.547, 0.124, 11.555]], "held_atoms": [0, 1, 2, 3, 4, 5, 6, 7, 8, 9, 10, 11, 12, 13, 14, 15, 16, 17, 18, 19, 20, 21, 22, 23], "kicked_atoms": [58, 35], "direction_of_the_kick": [0, 0, 1], "moves_of_over_0.2_Å_by_the_end_of_the_trial_at_11.78_eV": {"Cu 34": [0.4, -0.31, 0.22], "O 35": [0.35, -0.06, 0.57], "Cu 52": [0.3, 0.1, 0.63], "Cu 56": [-0.12, 0.05, 0.26], "Cu 58": [-0.63, 0.4, 5.17], "Cu 60": [-0.07, -0.02, 0.23], "Cu 61": [-0.14, -0.05, 0.17], "O 65": [-0.2, -0.08, 0.15], "O 67": [-0.03, -0.15, 0.19], "O 70": [0.23, 0.12, 0.18]}}, "run_times": ["r²SCAN relaxation in VASP (72 atoms): 3,771 s on 32 vCPUs (AMD EPYC).", "single point in VASP (r²SCAN), 6 runs (70 to 72 atoms): 704 to 7,455 s each on 32 vCPUs (AMD EPYC).", "single points of a free atom or molecule in VASP, in several spin states (r²SCAN), 2 runs (1 to 2 atoms): 79 to 158 s each on 16 vCPUs (AMD EPYC).", "a leg of a r²SCAN trajectory in VASP, 19 runs (72 atoms): 3,412 to 17,955 s each on 32 vCPUs (AMD EPYC, Intel Xeon).", "single points in VASP (r²SCAN, r²SCAN+rVV10, PBEsol, RPBE), 2 runs (70 to 72 atoms): 1,147 to 4,306 s each on 32 vCPUs (AMD EPYC).", "single points of a free atom or molecule in VASP, in several spin states (r²SCAN, r²SCAN+rVV10, PBEsol, RPBE) (2 atoms): 184 s on 16 vCPUs (Intel Xeon).", "r²SCAN single point in VASP, with Bader's charges by critic2 (72 atoms): 1,141 s on 32 vCPUs (AMD EPYC)."]}